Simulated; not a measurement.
{"formula": "Ni3S2", "space_group": "P-42_1m", "property": "orbital make-up of the electronic states", "method": {"name": "r²SCAN, with Löwdin's projections of the states", "program": "our DFT code", "known_error": "In our tests on 61 crystals, our DFT code and VASP agreed within 0.05 eV on a centre and 1 point on a share nine times in ten, but another choice of orbitals often changes a share by 10 to 60% of itself, and typically moves a centre by 0.1 eV, or by 0.3 for an early metal's d and 0.7 for a metal's p."}, "notes": ["Our DFT code projects the states on free atoms' orbitals, made orthogonal by Löwdin's method, and our own script averages over energy, so counts and shares are approximate.", "A shell's centre is the mean energy of the middle 80% of its filled states, over all its element's atoms, and its marks are the means around their 10% and 90% points. Its count includes its share of the bonds, so a formally empty shell has one too.", "Energies are from the Fermi level, and states are counted down to −12 eV, or −17 for S 3p. A shell may have gaps between its marks, so its centre is a mean and needn't be a level. Weight in a distant band can pull a mark far out, and the centre too.", "Densities of states are of both spins, and are converged to about 5%, except beside narrow peaks and in dips. Those at the Fermi level are averaged over about 0.1 eV, so beside a steep edge they take in its tail.", "The rest of the states lies in shells that aren't named, such as most elements' outer s, or in no orbital, as between the atoms. Most metals' empty p shells aren't projected on, so their neighbours' counts and shares take in part of that weight."], "caution": "The crystal's structure or ground state is in some doubt; see the notes after the results.", "values": {"filled_shells": {"Ni 3d": {"electrons_per_atom": 8.8, "centre_eV": -1.99, "lower_mark_eV": -4.5, "upper_mark_eV": -0.8}, "S 3p": {"electrons_per_atom": 4.6, "centre_eV": -5.73, "lower_mark_eV": -7.4, "upper_mark_eV": -2.1}}, "states_at_the_fermi_level_per_eV_per_atom": 0.67, "mean_states_per_eV_per_atom_in_ranges_from_the_fermi_level": {"−1.5 to 0 eV": 1.59, "−0.3 to 0 eV": 0.62, "0 to 0.3 eV": 0.6, "0 to 1.5 eV": 0.52}, "shares_at_the_fermi_level_percent": {"Ni 3d": 70, "S 3p": 22, "the rest": 7}, "states_at_the_fermi_level_per_eV_per_atom_of_its_element": {"Ni 3d": 0.78, "S 3p": 0.37}}, "structure": {"cell": {"a": 5.998, "c": 3.707}, "sites": [["Ni", "2a", 0, 0, 0], ["Ni", "4e", 0.1445, 0.6445, 0.2509], ["S", "4e", 0.2837, 0.7837, 0.753]], "relaxed_in": "r²SCAN", "starting_structure": "a calculated one from the Open Quantum Materials Database"}, "ground_state": {"method": "r²SCAN", "program": "our DFT code", "energy_above_hull_meV_per_atom": 40, "magnetic_order": "ferromagnetic", "kind_of_order_is_decided_in_this_method": false}, "notes_on_the_results": {"notes": ["Within 1.5 eV of the Fermi level the density of states, per eV and atom and averaged over about 0.1 eV, is highest (3.06) at −1.20 eV. It stays above half of that from −1.88 to −0.83 eV, which reaches beyond those 1.5 eV. Within 1.5 eV of the Fermi level it is lowest (0.14) at the upper end of that range.", "The remaining notes are on the crystal's structure and ground state.", "The crystal lies 40 meV per atom above another structure of this formula, a measured one (COD 9000564) in space group R32.", "The magnetic order is undecided, since the lowest states are too close to rank with confidence. DFT often gives a metal weak moments that the real one lacks, so this one's may not be real."]}, "run_times": {"this_property": ["Our DFT code, r²SCAN single point with density of states (10 atoms, 360 k-points, 2,178-point k-mesh for the density of states, spin-polarised): 41 s on 16 vCPUs (AMD EPYC)."]}}